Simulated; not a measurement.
{"formula": "TaPd2Te3", "space_group": "P2_1/m", "property": "plasma frequency and Fermi velocity", "method": {"name": "r²SCAN+rVV10", "program": "The DFT code and BoltzTraP2 26.3.1", "known_error": "In our tests on 28 metals, its plasma frequencies missed the measured ones by 13% in the median and were mostly too high, most of all in the magnets Fe and FeSn, at 1.7 and 2.6 times the measured."}, "notes": ["BoltzTraP2 interpolated the bands from 3815 irreducible k-points. The sums over the Fermi surface are at 300 K, without spin–orbit coupling. The plasma frequency is Drude's, unscreened. All electrons are taken to have one mean free path λ, which isn't calculated. Correlations that make electrons heavier are left out."], "structure": {"cell": {"a": 7.746, "b": 3.753, "c": 10.492, "beta": 104.69}, "sites": [["Pd", "2e", 0.0566, 0.25, 0.4267], ["Pd", "2e", 0.6061, 0.25, 0.091], ["Ta", "2e", 0.2127, 0.25, 0.7032], ["Te", "2e", 0.5728, 0.25, 0.8204], ["Te", "2e", 0.6966, 0.25, 0.4768], ["Te", "2e", 0.9591, 0.25, 0.1651]], "relaxed_in": "r²SCAN+rVV10", "starting_structure": "a calculated one from the Alexandria database"}, "values": {"plasma_frequency_eV": 2.16, "rms_fermi_velocity_1e5_m_per_s": 3.59, "resistivity_times_mean_free_path_1e-16_ohm_m2": 41.6, "lowest_plasma_frequency_eV": 0.93, "highest_plasma_frequency_eV": 3.22, "resistivity_times_mean_free_path_along_best_axis_1e-16_ohm_m2": 20.1, "resistivity_times_mean_free_path_along_worst_axis_1e-16_ohm_m2": 193}, "ground_state": {"method": "r²SCAN+rVV10", "program": "dft", "energy_above_hull_meV_per_atom": 12, "magnetic_order": "none"}, "notes_on_the_results": {"notes": ["The plasma frequency is 3.22 eV along b, 1.66 at 23° from [101] and 0.93 at 6° from [10−1], with a root mean square of 2.16. On their own k-mesh, these sums have 0.34 states per eV and atom at the Fermi level.", "The resistivity times λ is 20.1 × 10⁻¹⁶ Ω m² along b, 58.7 at 19° from [101] and 193 along [10−1], with a harmonic mean of 41.6."]}, "run_times": {"this_property": ["r²SCAN+rVV10 single point with band energies, 13 runs (12 atoms, 144 k-points): from 15 s (bands at 84 k-points) to 72 s (bands at 953 k-points) on 16 vCPUs (AMD EPYC), summing to 7.8 min.", "BoltzTraP2, band interpolation and Boltzmann transport, 4 runs (12 atoms, 6 bands): from 3 s (84 irreducible k-points) to 10 s (1,363 irreducible k-points) on 4 vCPUs (AMD EPYC), summing to 21 s.", "BoltzTraP2, band interpolation and Boltzmann transport (12 atoms, 6 bands, 3,815 irreducible k-points): 32 s on 32 vCPUs (Intel Xeon).", "Together these used 2.4 vCPU-hours."]}}